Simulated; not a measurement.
{"formula": "Y2Pd5Ge2", "space_group": "P4/mmm", "property": "plasma frequency and Fermi velocity", "method": {"name": "r²SCAN", "program": "The DFT code and BoltzTraP2 26.3.1", "known_error": "In our tests on 28 metals, its plasma frequencies missed the measured ones by 13% in the median and were mostly too high, most of all in the magnets Fe and FeSn, at 1.7 and 2.6 times the measured."}, "notes": ["BoltzTraP2 interpolated the bands from 798 irreducible k-points. The sums over the Fermi surface are at 300 K, without spin–orbit coupling. The plasma frequency is Drude's, unscreened. All electrons are taken to have one mean free path λ, which isn't calculated. Correlations that make electrons heavier are left out."], "structure": {"cell": {"a": 4.188, "c": 9.081}, "sites": [["Y", "1a", 0, 0, 0], ["Y", "1b", 0, 0, 0.5], ["Pd", "1c", 0.5, 0.5, 0], ["Pd", "4i", 0, 0.5, 0.2237], ["Ge", "2h", 0.5, 0.5, 0.3668]], "relaxed_in": "r²SCAN", "starting_structure": "a calculated one from the Alexandria database"}, "values": {"plasma_frequency_eV": 3.39, "rms_fermi_velocity_1e5_m_per_s": 4.99, "resistivity_times_mean_free_path_1e-16_ohm_m2": 23.0, "lowest_plasma_frequency_eV": 3.21, "highest_plasma_frequency_eV": 3.48, "resistivity_times_mean_free_path_along_best_axis_1e-16_ohm_m2": 20.9, "resistivity_times_mean_free_path_along_worst_axis_1e-16_ohm_m2": 29.0}, "ground_state": {"method": "r²SCAN", "program": "dft", "energy_above_hull_meV_per_atom": 12, "magnetic_order": "none"}, "notes_on_the_results": {"notes": ["The plasma frequency is 3.48 eV in the ab plane and 3.21 along c, with a root mean square of 3.39. On their own k-mesh, these sums have 0.31 states per eV and atom at the Fermi level.", "The resistivity times λ is 20.9 × 10⁻¹⁶ Ω m² in the ab plane and 29.0 along c, with a harmonic mean of 23.0."]}, "run_times": {"this_property": ["r²SCAN single point with band energies, 2 runs (9 atoms, 294 k-points): 15 s (bands at 60 k-points) and 23 s (bands at 126 k-points) on 4 vCPUs (AMD EPYC).", "r²SCAN single point with band energies, 5 runs (9 atoms, 294 k-points): from 8 s (bands at 312 k-points) to 17 s (bands at 320 k-points) on 16 vCPUs (AMD EPYC), summing to 71 s.", "BoltzTraP2, band interpolation and Boltzmann transport, 4 runs (9 atoms, 5 bands): from 5 s (60 irreducible k-points) to 12 s (798 irreducible k-points) on 4 vCPUs (AMD EPYC), summing to 30 s.", "Together these used 23 vCPU-minutes."]}}